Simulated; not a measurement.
{"formula": "Ti4Mn2Ga5", "space_group": "P2/m", "property": "magnetic moments under pressure", "method": {"name": "r²SCAN, from cells of slightly less and more volume with the shape and atoms relaxed, at 0 K", "program": "dft", "known_error": "In our tests of r²SCAN on three strongly magnetic metals, the net moment's fall with pressure was within 12% of the measured one in two of them, but three times too small in YFe₂, and in 29 crystals whose d ln m/d ln V was 1 or more, another meta-GGA found no magnetic order in half, and typically differed by a factor of two in the rest."}, "notes": ["The remaining notes are on the crystal's structure and ground state.", "r²SCAN can give a metal moments that are too large, or that the real one lacks, and can choose the wrong order."], "caution": "The crystal's structure or ground state is in some doubt; see the notes after the results.", "structure": {"cell": {"a": 6.831, "b": 2.824, "c": 8.924, "beta": 95.25}, "sites": [["Ti", "2m", 0.2046, 0, 0.5585], ["Ti", "2m", 0.3388, 0, 0.1091], ["Mn", "2n", 0.4455, 0.5, 0.3699], ["Ga", "1b", 0, 0.5, 0], ["Ga", "2n", 0.0769, 0.5, 0.2959], ["Ga", "2n", 0.31, 0.5, 0.8342]], "relaxed_in": "r²SCAN", "starting_structure": "a calculated one from the Alexandria database"}, "values": {"log_moment_slope_with_log_volume": 0.91, "hydrostatic_bulk_modulus_GPa": 109}, "ground_state": {"method": "r²SCAN", "program": "dft", "energy_above_hull_meV_per_atom": 120, "magnetic_order": "antiferromagnetic"}, "notes_on_the_results": {"notes": ["With 2% less and more volume (steps of 0.02 in ln V), and the shape and atoms relaxed, in the same magnetic order, the pressure changes by +2.27 and −2.09 GPa, which is a bulk modulus of 109 GPa. Each 1% of volume changes a by 0.30%, b by 0.37% and c by 0.32%, and the angles too.", "The integral of the spin density's size, which is 0.73 μB per atom, changes by −1.85% when squeezed and by +1.78% when stretched, so d ln m/d ln V is 0.91.", "The remaining notes are on the crystal's structure and ground state.", "The crystal's relaxation moved far from the starting structure.", "Against the structure on which the magnetic orders were first compared, the lowest one's relaxation strains the crystal by up to 1.1% and shifts atoms by up to 0.08 Å."]}, "run_times": {"this_property": ["r²SCAN relaxation in a fixed cell, 9 runs (22 atoms, 288 k-points, spin-polarised): from 2.1 min (2 steps) to 5.7 min (4 steps) on 16 vCPUs (Intel Xeon), summing to 32 min."]}}